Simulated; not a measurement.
{"formula": "Sc2Mg3Zr2", "space_group": "Cmmm", "property": "Bader charges", "method": {"name": "r²SCAN, with Bader's analysis of the density", "program": "our DFT code", "known_error": "In our tests on over 100 crystals, our DFT code's and VASP's mean charges of an element differed by 0.01 e in the median, and by about 0.3 e at most, in perchlorates, where our DFT code's match a calculation with all the electrons."}, "notes": ["Sites are numbered by element in the order of the structure's list, and are given only where an element's atoms differ by 0.05 e or more.", "A Bader charge is not an oxidation state: in a salt it's usually smaller, and in an alloy it also counts how the atoms share the space.", "Our own script averages the atoms' charges, and gives any maximum of the density on a bond between two like atoms of a non-metal or metalloid to those atoms.", "Electrons between the atoms, as in an electride, count as an atom's unless the density has a maximum there."], "values": {"mean_charges_e": {"Sc": 0.99, "Mg": -0.23, "Zr": -0.65}, "charges_of_unlike_sites_e": {"Mg1": -0.49, "Mg2": -0.1}, "mean_basin_volumes_Å3": {"Sc": 16.0, "Mg": 24.1, "Zr": 30.1}}, "structure": {"cell": {"a": 3.201, "b": 32.366, "c": 3.178}, "sites": [["Sc", "4i", 0, 0.14, 0], ["Mg", "2a", 0, 0, 0], ["Mg", "4j", 0, 0.4329, 0.5], ["Zr", "4j", 0, 0.292, 0.5]], "relaxed_in": "r²SCAN", "starting_structure": "a calculated one from the Alexandria database"}, "ground_state": {"method": "r²SCAN", "program": "our DFT code", "energy_above_hull_meV_per_atom": 94, "magnetic_order": "none"}, "run_times": {"this_property": ["Our DFT code, r²SCAN single point with Bader charges (7 atoms, 512 k-points): 14 s on 4 vCPUs (AMD EPYC)."]}}